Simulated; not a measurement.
{"formula": "DySb", "space_group": "Fm-3m", "property": "surface energy and work function", "of": {"face": "(1 1 1)", "termination": "half a plane of Dy, with Sb at 1.78 Å beneath it as cut"}, "method": {"name": "r²SCAN+rVV10 on a slab", "program": "our DFT code", "known_error": "In our r²SCAN tests, work functions were 0.2 eV too low on average and up to 0.7 (37 faces of 16 crystals), and five elements' mean surface energies within 21% of measurement; compounds' are untested."}, "notes": ["The surface stress is rough: in our test on one face of a metal, it went from 0.8 to 1.9 N/m with the mesh and the thickness.", "The cut leaves half of one plane on each side, and a face that ends in a whole plane can have very different values.", "The cut breaks 18.3 Dy–Sb (3.08 Å) bonds per nm², for the two new faces together.", "The slab is bare and stoichiometric. A learned potential (PET-OMat) chose its cut and starting positions, from which r²SCAN+rVV10 relaxed it. A reconstruction may have been missed, and no other thickness was tried.", "The values leave out spin–orbit coupling.", "The remaining notes are on the crystal's structure and ground state.", "Dy is calculated as trivalent, with its 4f electrons held in the core, so their moment and levels are left out. Its PAW file is pslibrary's, regenerated with an added f projector that was set by agreement with VASP.", "The ground state's values with spin–orbit coupling are our DFT code's without it, plus the changes that VASP finds in r²SCAN, since our DFT code can't add it with our PAW files that hold 4f electrons in the core."], "values": {"surface_energy_J_per_m2": 1.66, "work_function_eV": 2.36, "tensile_surface_stress_averaged_over_directions_N_per_m": -0.6, "outer_atoms_move_out_from_slab_middle_A": {"Dy": -0.52}}, "structure": {"cell": {"a": 6.157}, "sites": [["Dy", "4a", 0, 0, 0], ["Sb", "4b", 0.5, 0.5, 0.5]], "relaxed_in": "r²SCAN+rVV10", "starting_structure": "a measured one from the Crystallography Open Database", "slab": {"atoms": 16, "thickness_A": 14.2, "surface_cell": {"a": 4.35, "b": 7.54, "gamma": 90.0}}}, "ground_state": {"method": "r²SCAN+rVV10", "program": "our DFT code", "energy_above_hull_meV_per_atom": 0, "magnetic_order_without_4f_moments": "none"}, "notes_on_the_results": {"notes": ["Another cut of this face gives 1.69 J/m²."]}, "run_times": {"this_property": ["The learned potential PET-OMat, first guess at the structure, which DFT may not use (2 atoms): 9 s on 4 vCPUs (Intel Xeon).", "The learned potential PET-OMat, screening and relaxations of candidate slabs, 3 runs (at most 112 atoms): from 24 s (1 face) to 43 s (8 faces) on 16 vCPUs (AMD EPYC), summing to 93 s.", "Our DFT code, r²SCAN+rVV10 relaxation in a fixed cell, 5 runs (cell with vacuum): from 12 s (10 atoms, 81 k-points, 4 steps) to 54 s (28 atoms, 30 k-points, 4 steps) on 16 vCPUs (AMD EPYC), summing to 2.4 min.", "Our DFT code, r²SCAN+rVV10 single point, 5 runs: from 27 s (10 atoms, 169 k-points, cell with vacuum) to 69 s (4 atoms, 1,976 k-points) on 4 vCPUs (AMD EPYC), summing to 4.0 min.", "Our DFT code, r²SCAN+rVV10 single point, 4 runs (cell with vacuum): from 18 s (14 atoms, 117 k-points) to 46 s (28 atoms, 63 k-points) on 16 vCPUs (AMD EPYC), summing to 2.0 min.", "Together these used 1.9 vCPU-hours.", "These runs were for 5 cuts of its faces together."]}}